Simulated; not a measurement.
{"formula": "Zr3S", "space_group": "I-4", "property": "relaxed structure and formation energy", "method": {"name": "r²SCAN", "program": "dft", "known_error": "On compounds other than oxides and halides in our tests, it missed measured formation enthalpies by 0.06 eV per atom and volumes by 1.6% on average. Its competing phases and elements may have used any of our builds. Put on one zero, their energies agreed within 0.13 meV per atom in nine of ten, but about one magnetic run in fifty ended in another state."}, "notes": ["A learned potential took the relaxation's first steps, and DFT finished it. No distortion of lower symmetry was looked for, except any that an order of spins or orbitals brings, so the crystal may be unstable against one.", "The hull is built from a list of measured and predicted phases of these elements, in the same method. Most of those were relaxed by a learned potential and then loosely by DFT, which in a few left the potential's cell as it was.", "In our tests the cohesive energies of 22 transition metals missed by 0.4 eV per atom on average, and a compound carries its elements' errors in proportion.", "The states at the Fermi level are averaged over about 0.1 eV.", "A label such as Zr1 counts that element's sites, in the structure's order.", "The formation energy is relative to ω-Zr (lower in r²SCAN than its usual form) and orthorhombic S₈."], "structure": {"cell": {"a": 10.881, "c": 5.266}, "sites": [["Zr", "8g", 0.0232, 0.1363, 0.2281], ["Zr", "8g", 0.0862, 0.6052, 0.0165], ["Zr", "8g", 0.1795, 0.7164, 0.5113], ["S", "8g", 0.0398, 0.2081, 0.7232]], "relaxed_in": "r²SCAN", "before_relaxation": {"source": "a calculated one from the Alexandria database", "space_group": "I-4", "cell": {"a": 10.897, "c": 5.287}, "sites": [["Zr", "8g", 0.0224, 0.1369, 0.2281], ["Zr", "8g", 0.0863, 0.6057, 0.0167], ["Zr", "8g", 0.1798, 0.7164, 0.5122], ["S", "8g", 0.0387, 0.2085, 0.724]]}}, "values": {"formation_energy_eV_per_atom": -0.883, "energy_above_hull_meV_per_atom": 58, "cohesive_energy_eV_per_atom": 5.89, "band_gap_eV": 0.0, "states_at_fermi_level_per_eV_per_atom": 0.71, "unenhanced_sommerfeld_coefficient_mJ_per_K2_per_mol_of_atoms": 1.67, "density_g_per_cm3": 6.51, "volume_Å3_per_atom": 19.49, "magnetic_order": "none", "dimensions_of_bonding": 3, "is_polar": false, "nearest_neighbours_Å": {"Zr–S": 2.67}, "neighbours": {"Zr1": "4 S at 2.73 to 2.79 Å and 10 Zr at 3.01 to 3.57 Å", "Zr2": "2 S at 2.67 and 2.90 Å and 12 Zr at 2.96 to 3.50 Å", "Zr3": "3 S (1 at 2.67, 1 at 2.76 and 1 at 2.94 Å) and 10 Zr at 3.05 to 3.41 Å", "S": "9 Zr at 2.67 to 2.94 Å"}, "lowest_mixture_of_other_formulas": [{"formula": "Zr9S2", "space_group": "I4_1/amd", "share_of_atoms": 0.55, "formation_energy_eV_per_atom": -0.687, "structure_is_from": "the Materials Project"}, {"formula": "Zr2S", "space_group": "Pnnm", "share_of_atoms": 0.45, "formation_energy_eV_per_atom": -1.25, "structure_is_from": "the Materials Project"}], "energy_above_that_mixture_meV_per_atom": 58}, "notes_on_the_results": {"notes": ["Through its 4 S, Zr1 shares edges with 7 Zr, and corners with 18 Zr (Zr–S–Zr 70 to 146°). Through its 2 S, Zr2 shares an edge with 1 Zr, and corners with 14 Zr (Zr–S–Zr 69 to 146°). Through its 3 S, Zr3 shares edges with 3 Zr, and corners with 18 Zr (Zr–S–Zr 68 to 141°).", "Another structure of this formula, one from Alexandria in space group Cmcm, lies 30 meV per atom below the crystal. That structure has a formation energy of −0.913 eV per atom and 19.6 Å³ per atom, and is listed with 8 atoms in its primitive cell. On its own mesh of k-points, that structure's gap is zero in r²SCAN.", "The relaxed crystal is itself among the listed phases, one built by analogy with a form of Zr₃Te.", "No lower state came from starting with parallel or opposed spins."]}, "run_times": {"relaxation_and_ground_state": ["The learned potential PET-MAD, first guess at the structure, which DFT may not use (16 atoms): 13 s on 4 vCPUs (AMD EPYC).", "r²SCAN single point, 3 runs (16 atoms): from 21 s (160 k-points, light settings) to 40 s (45 k-points, spin-polarised) on 4 vCPUs (AMD EPYC), summing to 90 s.", "r²SCAN single point, 10 runs: from 12 s (16 atoms, 320 k-points) to 54 s (32 atoms, 96 k-points, spin-polarised, light settings) on 16 vCPUs, summing to 4.2 min.", "r²SCAN relaxation (16 atoms, 160 k-points, 7 steps): 17 s on 16 vCPUs (AMD EPYC).", "r²SCAN single point with band energies (16 atoms, 160 k-points, bands at 101 k-points): 34 s on 16 vCPUs (Intel Xeon).", "Together these used 88 vCPU-minutes."]}}